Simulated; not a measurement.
{"formula": "NaMnPuBr6", "space_group": "P-31c", "property": "relaxed structure and formation energy", "method": {"name": "r²SCAN+U+rVV10 (U = 1.7 eV on Mn)", "program": "dft", "known_error": "On oxides and halides with a U in our tests, it missed measured formation enthalpies by 0.03 eV per atom and volumes by 2% on average."}, "notes": ["A learned potential took the relaxation's first steps, and DFT finished it. No distortion of lower symmetry was looked for, except any that an order of spins or orbitals brings, so the crystal may be unstable against one.", "The values with spin–orbit coupling rest on a further run, with no atom moved and the spins started along c. All the others leave it out. With Pa to Cm we haven't tested the coupling's effect on the formation energy against measurement, and it can differ much between functionals and between programs.", "The hull is built from a list of measured and predicted phases of these elements, in the same method. Most of those were relaxed by a learned potential and then loosely by DFT, which in a few left the potential's cell as it was.", "The energies of the metals with a U, and of O₂, F₂ and Cl₂, each have a shift that is fitted to measured formation enthalpies.", "The density takes Pu's mass number as 244.", "Our list of phases has no other structure of this formula, so none was compared.", "A partly filled 5f shell has several states in r²SCAN, and a calculation can end in one that is up to 0.1 eV per atom above the lowest, with another gap and another ranking of the magnetic orders.", "The moments on plutonium are the spins alone, without the orbital moment, which opposes the spin and is usually as large or larger. The real moments on plutonium, and their order, may be quite different, or they may vanish. With five 5f electrons plutonium's real moment is about 1 μB at most, and with six it is zero, so a larger spin here doesn't mean a larger real moment.", "Plutonium has no stable isotope, so this crystal is radioactive.", "With spin–orbit coupling a gap in r²SCAN+U+rVV10 is usually too narrow, so it needn't be nearer the real one than the gap without.", "r²SCAN+U+rVV10 can choose the wrong magnetic order, or give one to a crystal that really has none."], "caution": "Some of these results are doubtful; see the notes after them.", "structure": {"cell": {"a": 7.054, "c": 12.806}, "sites": [["Na", "2b", 0, 0, 0], ["Mn", "2c", "1/3", "2/3", 0.25], ["Pu", "2d", "2/3", "1/3", 0.25], ["Br", "12i", 0.0195, 0.3584, 0.1275]], "relaxed_in": "r²SCAN+U+rVV10 (U = 1.7 eV on Mn)", "before_relaxation": {"source": "a calculated one from the Alexandria database", "space_group": "P-31c", "cell": {"a": 7.162, "c": 13.272}, "sites": [["Na", "2b", 0, 0, 0], ["Mn", "2c", "1/3", "2/3", 0.25], ["Pu", "2d", "2/3", "1/3", 0.25], ["Br", "12i", 0.02, 0.3633, 0.1324]]}}, "values": {"formation_energy_eV_per_atom": -1.652, "energy_above_hull_meV_per_atom": 29, "band_gap_eV": 1.07, "gap_is_direct": false, "least_direct_gap_eV": 1.09, "density_g_per_cm3": 4.82, "volume_Å3_per_atom": 30.66, "magnetic_order": "ferrimagnetic", "kind_of_order_is_decided_in_this_method": true, "net_moment_μB_per_formula_unit": 0.0, "formation_energy_with_spin_orbit_eV_per_atom": -1.638, "band_gap_with_spin_orbit_eV": 0.94, "dimensions_of_bonding": 3, "is_polar": false, "nearest_neighbours_Å": {"Mn–Br": 2.7, "Pu–Br": 2.87, "Na–Br": 2.95}, "neighbours": {"Na": "6 Br at 2.95 Å [NaBr₆ octahedron]", "Mn": "6 Br at 2.70 Å [MnBr₆ octahedron]", "Pu": "6 Br at 2.87 Å [PuBr₆ octahedron, angles 83 to 93°]", "Br": "1 Mn at 2.70 Å, 1 Pu at 2.87 Å and 1 Na at 2.95 Å"}, "lowest_mixture_of_other_formulas": [{"formula": "PuBr3", "space_group": "C2/m", "share_of_atoms": 0.444, "formation_energy_eV_per_atom": -1.936, "structure_is_from": "the Materials Project"}, {"formula": "MnBr2", "space_group": "P-3m1", "share_of_atoms": 0.333, "formation_energy_eV_per_atom": -1.259, "structure_is_from": "the Materials Project"}, {"formula": "NaBr", "space_group": "Fm-3m", "share_of_atoms": 0.222, "formation_energy_eV_per_atom": -1.8, "structure_is_from": "the Materials Project"}], "energy_above_that_mixture_meV_per_atom": 29}, "notes_on_the_results": {"notes": ["Through its 6 Br, Na shares corners with 6 Mn and 6 Pu. Through its 6 Br, Mn shares edges with 3 Pu, and corners with 6 Na. Through its 6 Br, Pu shares edges with 3 Mn, and corners with 6 Na.", "The formation energy is relative to bcc Na, Mn's fitted energy, distorted δ-Pu (not its usual form, antiferromagnetic in r²SCAN+rVV10, unlike the real metal) and solid Br₂.", "Its opposed Mn and Pu moments are equal, as in an antiferromagnet, and it counts as ferrimagnetic only because the cell that was calculated lacks the symmetry that relates their sites in the structure that is given.", "A distortion to a lower symmetry shifts atoms by up to 0.03 Å, which is averaged out in the structure that is given.", "Occupations of the d shells' natural orbitals, out of 1 for each spin, with U = 1.7 eV on Mn: Mn, majority 1.00 × 5 and minority 0.10 × 2, 0.02 × 3.", "The band gap runs from the top of the valence bands at M in the spin of the negative moments to the bottom of the conduction bands at L in the other. The least direct gap within one spin lies at M. r²SCAN puts the filled 5f levels of plutonium too high and the empty ones too low, so the real gap may be much wider than r²SCAN's, as it was by 1.5 to 2 eV in our tests of three dioxides."]}, "run_times": {"relaxation_and_ground_state": ["The learned potential PET-OMat, first guess at the structure, which DFT may not use (18 atoms): 6 s on 4 vCPUs (AMD EPYC).", "r²SCAN+U+rVV10 single point, 3 runs (18 atoms, 32 k-points, spin-polarised): from 90 s (light settings) to 2.6 min on 4 vCPUs (Intel Xeon), summing to 5.9 min.", "r²SCAN+U+rVV10 single point, 28 runs (spin-polarised): from 25 s (36 atoms, 32 k-points, light settings) to 8.8 min (36 atoms, 24 k-points, light settings) on 16 vCPUs, summing to 61 min.", "r²SCAN+U+rVV10 search for the lowest filling of the orbitals (18 atoms, 2×2×2 k-mesh, spin-polarised, light settings): 19 min on 4 vCPUs (Intel Xeon).", "r²SCAN+U+rVV10 relaxation, 4 runs (spin-polarised): from 3.8 min (18 atoms, 75 k-points, 6 steps) to 9.6 min (36 atoms, 8 k-points, 6 steps) on 16 vCPUs (Intel Xeon), summing to 26 min.", "r²SCAN+U+rVV10 single point with band energies, 3 runs (18 atoms, spin-polarised): from 2.2 min (12 k-points, bands at 13 k-points) to 5.1 min (75 k-points, bands at 40 k-points) on 16 vCPUs (Intel Xeon), summing to 12 min.", "r²SCAN+U+rVV10+SOC single point with band energies, 2 runs (18 atoms, 12 k-points): 8.1 min (bands at 13 k-points) and 43 min (with a search for the band edges over many further k-points) on 16 vCPUs (Intel Xeon).", "Together these used 41 vCPU-hours."]}}